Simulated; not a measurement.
{"property": "binding energies and charge levels of a defect pair", "host": "litharge-type SnO", "formula": "SnO", "space_group": "P4/nmm", "defect": "K on a site of Sn next to N on a site of O", "symbol": "K_Sn–N_O", "method": "The defects' values and the gaps are calculated by DFT, and not measured. The main ones are the hybrid HSE06's, with r²SCAN's beside them where those were obtained. The program is the DFT code, a plane-wave PAW code, at 420 eV, with one mean-value k-point in each supercell. In every functional the cell is held at r²SCAN's lattice, and the host's sites and the distances between them are r²SCAN's. At each charge r²SCAN relaxed many starts in the small cell (sites, bonds made or broken, spins and random moves), and the best of those in the main cell. HSE06 then relaxed the best few at the charges that might be stable, with further starts where a carrier might settle on one atom. Charged cells have Kumagai and Oba's correction (Phys. Rev. B 89, 195205), by our own code, with the static permittivity. Band edges are the perfect crystal's in the same functional, a hybrid's from a coarse mesh plus r²SCAN's change to a fine one, and they aren't shifted to the measured gap. As a check of the size, r²SCAN's lowest structures were relaxed again in the large cell. There is no spin–orbit coupling, dispersion term or vibrational energy. Each run's spin is collinear and fixed. Open shells with no net spin were tried only on dangling bonds in a covalent crystal, or where some moments had turned over by themselves. Holes on separate anions were mostly tried only with parallel spins, so their net spin is undecided.", "known_error": "Against 60 measured levels of pairs, most of them in Si and none a deep one in an oxide, this method's HSE06 missed by 0.09 eV on average and by at most 0.42, so close levels or spins may be in the wrong order, and 14 of the 60 came out metastable or at or beyond a band's edge. Against 18 measured binding energies HSE06 missed by 0.21 eV on average and by at most 0.74, nearly always binding too strongly. Other functionals' values weren't checked against measurements. Levels in wide-gap oxides and nitrides are probably less sure, since they move with the share of exact exchange. The large cell moved about 95% of r²SCAN's levels and bindings by 0.09 eV or less, though it tends to move a layered host's further. Searching 61 defects again, with three times the random moves, found a lower state in HSE06 for 5 of them, by 0.2 to 0.5 eV, and at 7 of 183 stable charges.", "definitions": "The two parts are nearest neighbours of their kinds of site, and an interstitial lies beside its partner or on an atom beside it. A binding energy is the separate parts' energy less the pair's, so it's positive where they attract. At a fixed charge the parts share it in the cheapest way that their counted states allow, which may leave a hole (h⁺) or an electron (e⁻) to the crystal. At a given Fermi level each has its own stable charge, and electrons come and go at that level. A neutral defect is the lowest of its neutral state and its charged ones with their carriers given to the crystal, at the band's edge or self-trapped. Each charge has the lowest sites, shape and spin that were found for it, so a level may join states on unlike sites. Levels are thermodynamic. Stable charges, structures and unlabelled values are HSE06's. A level at or just beyond an edge is of a localised state, and may lie inside the real gap, above all where HSE06's is too narrow. Another functional's values are for the same charges, from its own valence band, and may lie outside its own gap. They're left out where no such state was obtained in it, or its lowest isn't counted. A state isn't counted if a carrier has over 30% of its weight spread on the far half of the atoms, so shallow, hydrogen-like levels are missing, and such a donor or acceptor shows as charged across the gap. Nor is one in which the host breaks down at an extreme charge, by joining its anions with more holes than the parts bring or by further atoms leaving their sites, though most that have a milder charge's shape do count, as do most pairs with v_O at +2. Such states weren't searched in full. A state's energy is its cell's less the perfect cell's, with its electrons exchanged at the valence band's top and no reservoir for its atoms. Its nearest atoms are in Å from its middle. An atom's moment is the spin in its share of the cell, which can be a neighbour's dangling bond's. A small v is a vacancy.", "notes_with_values_in_HSE06_unless_they_name_another_method": [], "band_gap_eV": {"HSE06": 0.61, "r2SCAN": 0.37}, "binding_energies": {"at_fixed_charge": [{"reaction": "K_Sn(-1) + N_O(-1) → K_Sn–N_O(-2)", "binding_eV": {"HSE06": -0.84, "r2SCAN": -0.83, "r2SCAN_in_the_large_cell": -0.77}}], "by_fermi_level_in_HSE06": [{"fermi_level": "the valence band's top", "reaction": "K_Sn(-1) + N_O(-1) → K_Sn–N_O(-2)", "binding_eV": {"HSE06": -0.84}}, {"fermi_level": "mid-gap", "reaction": "K_Sn(-1) + N_O(-1) → K_Sn–N_O(-2)", "binding_eV": {"HSE06": -0.84}}, {"fermi_level": "the conduction band's bottom", "reaction": "K_Sn(-1) + N_O(-1) → K_Sn–N_O(-2)", "binding_eV": {"HSE06": -0.84}}], "between_neutral_defects_in_HSE06": {"binding_eV": {"HSE06": -0.84}, "with_their_carriers_in_the_crystal": ["K_Sn–N_O(-2)", "K_Sn(-1)", "N_O(-1)"]}, "further_apart_in_r2SCAN": {"charge": -2, "about": "Some pairings beyond nearest neighbours, on the nearest pair's kinds of site, each relaxed once at its spin, with no search. A negative energy means that it's bound more strongly.", "pairings": [{"sites_apart_Å": 4.24, "energy_above_the_nearest_pair_eV": {"r2SCAN": -0.67}}, {"sites_apart_Å": 4.41, "energy_above_the_nearest_pair_eV": {"r2SCAN": -0.48}}, {"sites_apart_Å": 4.41, "energy_above_the_nearest_pair_eV": {"r2SCAN": -0.47}}]}}, "stable_charges_in_HSE06": [-2], "charge_transition_levels": [], "parts_alone": {"K_Sn": {"stable_charges_in_HSE06": [-1], "charge_transition_levels": []}, "N_O": {"stable_charges_in_HSE06": [-1], "charge_transition_levels": []}}, "states": [{"method": "HSE06", "charge": 0, "stable_for_fermi_levels_eV": null, "net_spin_μB": 0, "structure": "One K lies 0.36 Å from a 4-fold site of Sn, with 3 O at 2.59 to 2.62 Å and 1 N at 2.90 Å. One N lies between the sites, with 3 Sn at 1.98 to 2.23 Å and 1 K at 2.90 Å. A 4-fold site of O is empty, 2.34 Å from the K and 3.20 Å from the N. Those two atoms are 2.90 Å apart. Of the host's other atoms, these have drawn apart: Sn–O from 2.22 to 3.03 Å and Sn–O from 2.22 to 2.91 Å.", "energy_eV": {"HSE06": 4674.694}, "of_which_Kumagai_Oba_correction_eV": 0}, {"method": "HSE06", "charge": -2, "stable_for_fermi_levels_eV": [0.0, 0.61], "net_spin_μB": 0, "structure": "One K lies on a 4-fold site of Sn, with 3 O at 2.63 to 2.64 Å and 1 N at 2.65 Å. One N lies on a 4-fold site of O, with 3 Sn at 2.06 to 2.08 Å and 1 K at 2.65 Å. Those two atoms are 2.65 Å apart.", "energy_eV": {"HSE06": 4674.096}, "of_which_Kumagai_Oba_correction_eV": 0.487, "nearest_atoms": ["K -1.08 0.01 -0.77", "N 1.08 -0.01 0.77", "Sn 2.76 -0.02 -0.42", "Sn 0.84 -1.81 1.79", "Sn 0.85 1.78 1.80", "O -1.11 -2.07 0.83", "O -3.18 0.03 0.81", "O -1.10 2.09 0.86", "O 2.93 1.98 0.61", "O 2.92 -2.05 0.64"]}], "search": {"charges_tried": [-4, -3, -2, -1, 0], "r2SCAN_relaxations_in_the_small_cell": 238, "r2SCAN_relaxations_in_the_main_cell": 13, "HSE06_relaxations": 3}, "host_crystal": {"lattice": "relaxed in r²SCAN", "primitive_cell_Å": ["3.8076 0.0000 0.0000", "0.0000 3.8076 0.0000", "0.0000 0.0000 4.9395"], "atoms_Å": ["Sn 0.9519 0.9519 1.1471", "Sn 2.8557 2.8557 3.7924", "O 2.8557 0.9519 0.0000", "O 0.9519 2.8557 0.0000"], "static_permittivity_in_r2SCAN_xx_yy_zz": [20.8, 20.8, 11.6], "supercells": {"small": {"atoms": 72, "nearest_image_Å": 11.3}, "main": {"atoms": 120, "nearest_image_Å": 13, "matrix": [[-1, -2, 2], [2, 1, 2], [-2, 3, 0]], "k_point": [0.23, -0.23, -0.25]}, "large": {"atoms": 240, "nearest_image_Å": 17}}}, "run_times": ["search of many r²SCAN relaxations, four at a time, in the small cell, 7 runs (72 atoms): 910 to 1,589 s each on 16 vCPUs (AMD EPYC).", "r²SCAN relaxation, in the main cell, 20 runs: 53 to 288 s each on 8 vCPUs (AMD EPYC, Intel Xeon).", "HSE06 band edges, in the primitive cell (4 atoms): 7 s on 32 vCPUs (AMD EPYC).", "r²SCAN band edges, in the primitive cell, 2 runs (4 atoms): 6 to 8 s each on 32 vCPUs (AMD EPYC).", "HSE06 relaxation, in the main cell, 4 runs: 6 to 8 s each on one H100.", "r²SCAN relaxation, in the large cell, 2 runs: 5 to 6 s each on one H100."]}